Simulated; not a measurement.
{"material": "amorphous SiO₂/largely crystalline HfO₂ with an oxide layer of 75% Ge and 25% Po", "family": "dipole layers between amorphous silica and largely crystalline hafnia", "design": {"dopant": "Po", "codopant": "Ge", "share": 75}, "added_cations_1e14_per_cm2": {"Ge": 5.44, "Po": 1.81}, "method": "Learned potentials made this structure. NEP89 quenched the two films, and PET-MAD relaxed them, and then, with every mass set to 25 u, melted the middle of the stack at 5000 K, held it at 3200 K for 4.5 ps, cooled it to 1400 K in 9 ps and then to 100 K, and relaxed it. r²SCAN at 500 eV (PAW, Γ point, dipole correction) then relaxed it for up to 12 steps, towards 0.12 eV/Å. Atoms tagged 0 stayed where the potentials put them, and those tagged 2 moved as one body. The undoped stacks' and crystalline oxides' values were calculated beforehand in the DFT code, with the same PAW files. A threshold shift is the vacuum step of a blank, which is the same stack with a layer of HfO₂, less this stack's.", "check_against_measurements": "This method missed its check: for six elements, differences between mean shifts were 0.32 V off, where 0.25 was allowed and predicting no change gives 0.44. That supports a large change's direction, and not its size. The other quantities are unchecked. No measured shift was compared for Ge. No measured shift was compared for Po.", "limits": "There is no silicon channel, gate metal or fixed charge, and the layer was put at the interface by hand. The potentials have no explicit long-range electrostatics. PET-MAD's energies favour large dipoles more than r²SCAN's do, so it probably exaggerates differences between layers. The slab's free faces can set its gap. The melt's height is fixed by an assumed volume for each oxide, which the added thickness mostly repeats.", "note": "This is one small glass. Its step scatters from glass to glass by 0.6 to 1.2 V, depending on the layer, so only the mean of many is a prediction. A state's shares are as the DFT code divides it among the atoms, and another division would give other shares.", "zero_of_the_shifts": "The blank only adds HfO₂ to HfO₂, which should shift nothing, yet its vacuum step lies 0.26 ± 0.05 V from that of the stack with no layer, for an unknown cause. So the zero of these shifts is unsure by about that much, and those from the blank were mostly more negative than the measured ones.", "threshold_shift_of_all_cells_V": {"mean": -0.609, "standard_error": 0.074, "cells": 126, "mean_from_the_stack_with_no_layer": -0.348}, "r2SCAN": {"vacuum_step_hafnia_less_silica_eV": 0.331, "slab_gap_eV": 2.055, "highest_filled_state_shares": {"O": 0.95, "Si": 0.0, "Hf": 0.05, "Po": 0.0, "Ge": 0.0}, "lowest_empty_state_shares": {"O": 0.44, "Si": 0.03, "Hf": 0.01, "Po": 0.5, "Ge": 0.02}, "threshold_shift_V": -2.008, "largest_force_left_eV_per_angstrom": 0.117, "dopants": {"Ge": {"effective_coordination_number": 4.22, "oxygen_bond_angstrom": 1.777, "share_of_its_oxygens_on_Si": 0.17, "share_of_its_oxygens_on_Hf": 0.65}, "Po": {"effective_coordination_number": 3.53, "oxygen_bond_angstrom": 2.075, "share_of_its_oxygens_on_Si": 0.33, "share_of_its_oxygens_on_Hf": 0.17}}, "Si_O_Si_bridges": 45, "oxygens_on_one_Si": 6, "O_O_bonds": 0}, "structure_from_the_learned_potentials": {"cell_angstrom": [10.5, 10.5, 29.0], "elements": "O O O O Si O O Si Si Si O O Si O O O O Si Si O O O O O Si Si O Si O O O O O Si Si Si O Si Si Si Si O O O O O O Si O O O O O O O O O O Si Si Si O O Si O O Si O O O Si O O O Hf O O Hf O O O Hf O O Hf O Hf Hf O O O O Hf Hf Hf O O O Hf Hf O O O O O O O Hf Hf Hf Hf O O Hf Hf O O O O Hf O O Hf Hf O Hf O Hf O O O Hf O O O O O O Hf O O O O O O O O Po O Ge O O Ge O O O O Ge O O Ge Po O Ge Ge O O O", "tags": "010010111110011101101110100110101000000001110010011010100001000001101110212112121222212221121112211222222211111112221111121121121212121222221211111111111111111111111111", "positions_angstrom": [[6.782, 2.084, 7.335], [9.342, 8.234, 10.467], [2.41, 1.189, 8.132], [6.141, 0.869, 5.095], [0.855, 6.301, 12.195], [6.708, 7.78, 6.364], [5.232, 7.724, 11.88], [10.46, 1.994, 10.752], [10.31, 4.98, 9.632], [6.161, 8.895, 12.519], [3.657, 4.16, 12.822], [4.824, 8.987, 5.216], [7.979, 6.825, 6.782], [5.284, 2.388, 11.816], [4.625, 6.273, 9.585], [0.846, 5.723, 10.662], [10.348, 5.186, 8.017], [2.424, 0.46, 9.584], [8.442, 7.152, 9.658], [9.706, 1.882, 7.738], [1.382, 1.239, 10.57], [7.738, 8.6, 12.434], [8.87, 5.625, 9.996], [5.014, 4.557, 7.532], [5.225, 1.004, 10.94], [10.426, 5.354, 6.402], [1.465, 5.712, 5.95], [2.816, 4.988, 13.963], [2.094, 9.419, 9.204], [2.702, 5.34, 8.227], [10.4, 3.416, 10.024], [10.083, 3.88, 5.845], [10.137, 2.092, 12.348], [9.359, 0.531, 8.572], [7.016, 2.098, 5.722], [4.957, 0.007, 5.823], [5.346, 5.989, 5.274], [6.513, 0.741, 8.192], [1.21, 9.049, 7.855], [5.143, 7.518, 5.883], [9.977, 2.309, 6.191], [6.92, 7.204, 10.127], [6.94, 1.03, 14.928], [1.311, 5.163, 13.301], [9.336, 6.486, 5.906], [7.905, 10.429, 8.21], [3.784, 0.551, 10.428], [2.366, 6.455, 7.1], [0.948, 1.643, 5.856], [5.902, 10.355, 11.839], [6.147, 1.244, 9.658], [7.331, 5.355, 6.971], [10.186, 9.622, 12.592], [8.602, 1.874, 5.382], [4.027, 3.809, 10.061], [1.222, 7.476, 7.646], [6.362, 3.542, 5.322], [3.753, 7.246, 6.746], [2.174, 0.802, 6.536], [5.627, 6.559, 10.813], [5.979, 4.816, 6.252], [10.334, 9.829, 8.131], [5.356, 10.391, 7.421], [4.13, 4.898, 8.848], [1.809, 9.721, 6.508], [1.913, 7.511, 12.302], [4.665, 3.892, 11.591], [3.577, 0.885, 5.716], [9.356, 0.984, 10.121], [5.761, 5.106, 11.569], [9.304, 8.361, 12.097], [8.545, 7.534, 8.101], [7.626, 5.539, 22.078], [2.45, 3.088, 18.264], [2.375, 6.658, 22.375], [0.995, 7.957, 14.86], [2.3, 6.683, 20.275], [9.377, 1.407, 22.376], [1.646, 9.55, 18.038], [7.624, 8.066, 21.886], [7.812, 3.592, 16.216], [4.125, 4.075, 23.475], [4.116, 2.818, 21.892], [5.875, 8.031, 23.838], [2.374, 1.41, 22.376], [6.508, 5.963, 15.174], [5.877, 6.657, 22.37], [4.124, 9.324, 23.473], [2.378, 5.224, 23.905], [5.891, 1.658, 20.163], [9.581, 9.431, 16.882], [0.622, 8.065, 21.889], [7.629, 7.819, 19.674], [7.558, 9.771, 16.098], [5.55, 1.543, 16.55], [5.878, 5.223, 23.898], [0.623, 2.816, 21.894], [4.186, 0.898, 18.036], [3.586, 9.531, 17.585], [5.876, 1.408, 22.375], [9.376, 2.78, 23.846], [2.372, 8.032, 23.844], [5.875, 10.472, 23.901], [2.376, 10.474, 23.902], [4.124, 0.293, 22.083], [7.624, 2.815, 21.891], [4.56, 4.384, 19.77], [9.285, 4.438, 17.403], [6.391, 4.438, 18.89], [0.656, 2.413, 19.626], [4.058, 2.41, 19.502], [8.328, 8.321, 15.015], [4.209, 1.159, 15.039], [0.625, 9.32, 23.474], [7.626, 9.32, 23.472], [9.376, 10.47, 23.903], [5.786, 9.104, 14.077], [2.371, 5.758, 17.958], [5.482, 9.934, 16.411], [7.705, 1.214, 19.413], [9.342, 6.906, 20.161], [7.626, 0.29, 22.084], [9.907, 7.531, 15.842], [4.008, 6.372, 19.293], [9.374, 8.029, 23.841], [0.593, 6.235, 19.368], [2.358, 1.565, 20.25], [7.627, 4.074, 23.471], [9.489, 1.492, 20.301], [9.374, 5.223, 23.9], [3.436, 6.466, 14.241], [0.626, 4.072, 23.478], [4.296, 8.237, 18.764], [5.874, 2.783, 23.843], [2.894, 4.186, 15.392], [0.626, 0.289, 22.083], [0.627, 5.538, 22.085], [2.374, 2.782, 23.848], [9.377, 6.656, 22.372], [4.117, 8.068, 21.889], [3.094, 9.574, 13.433], [4.124, 5.541, 22.084], [8.053, 3.318, 18.82], [7.777, 3.782, 13.442], [9.876, 6.917, 12.631], [7.7, 5.782, 17.97], [7.334, 0.886, 17.466], [0.78, 0.535, 13.673], [9.44, 0.916, 14.577], [2.123, 4.273, 16.994], [3.42, 8.727, 15.717], [0.059, 4.343, 19.246], [0.463, 10.495, 17.179], [7.78, 9.709, 19.555], [6.047, 6.541, 20.09], [0.016, 1.442, 17.992], [0.48, 3.921, 16.571], [6.527, 6.595, 16.82], [5.402, 3.099, 17.794], [9.205, 5.624, 15.447], [7.781, 4.742, 14.907], [8.006, 1.706, 13.305], [5.186, 5.814, 17.608], [2.512, 7.948, 13.957], [4.349, 9.935, 14.745], [10.235, 6.518, 17.6], [1.298, 0.365, 15.658], [7.07, 8.142, 17.448]]}, "structure_after_r2SCAN": {"cell_angstrom": [10.5, 10.5, 29.0], "elements": "O O O O Si O O Si Si Si O O Si O O O O Si Si O O O O O Si Si O Si O O O O O Si Si Si O Si Si Si Si O O O O O O Si O O O O O O O O O O Si Si Si O O Si O O Si O O O Si O O O Hf O O Hf O O O Hf O O Hf O Hf Hf O O O O Hf Hf Hf O O O Hf Hf O O O O O O O Hf Hf Hf Hf O O Hf Hf O O O O Hf O O Hf Hf O Hf O Hf O O O Hf O O O O O O Hf O O O O O O O O Po O Ge O O Ge O O O O Ge O O Ge Po O Ge Ge O O O", "tags": "010010111110011101101110100110101000000001110010011010100001000001101110212112121222212221121112211222222211111112221111121121121212121222221211111111111111111111111111", "positions_angstrom": [[6.782, 2.084, 7.335], [9.341, 8.232, 10.484], [2.41, 1.189, 8.132], [6.141, 0.869, 5.095], [0.831, 6.266, 12.192], [6.708, 7.78, 6.364], [5.2, 7.707, 11.806], [10.481, 1.994, 10.747], [10.315, 4.966, 9.628], [6.121, 8.847, 12.497], [3.616, 4.094, 12.771], [4.824, 8.987, 5.216], [7.979, 6.825, 6.782], [5.269, 2.362, 11.792], [4.626, 6.272, 9.558], [0.842, 5.724, 10.644], [10.348, 5.186, 8.017], [2.434, 0.445, 9.577], [8.456, 7.143, 9.662], [9.706, 1.882, 7.738], [1.397, 1.221, 10.554], [7.704, 8.584, 12.406], [8.875, 5.611, 9.988], [5.014, 4.557, 7.532], [5.224, 0.976, 10.943], [10.426, 5.354, 6.402], [1.465, 5.712, 5.95], [2.767, 4.897, 13.926], [2.103, 9.406, 9.193], [2.702, 5.34, 8.227], [10.432, 3.402, 9.986], [10.083, 3.88, 5.845], [10.182, 2.088, 12.322], [9.359, 0.531, 8.572], [7.016, 2.098, 5.722], [4.957, 0.007, 5.823], [5.346, 5.989, 5.274], [6.513, 0.741, 8.192], [1.21, 9.049, 7.855], [5.143, 7.518, 5.883], [9.977, 2.309, 6.191], [6.928, 7.164, 10.108], [6.972, 0.737, 14.856], [1.269, 5.084, 13.25], [9.336, 6.486, 5.906], [7.905, 10.429, 8.21], [3.796, 0.51, 10.413], [2.366, 6.455, 7.1], [0.948, 1.643, 5.856], [5.885, 10.333, 11.86], [6.155, 1.214, 9.665], [7.331, 5.355, 6.971], [10.119, 9.608, 12.703], [8.602, 1.874, 5.382], [4.024, 3.793, 10.035], [1.222, 7.476, 7.646], [6.362, 3.542, 5.322], [3.753, 7.246, 6.746], [2.174, 0.802, 6.536], [5.628, 6.531, 10.787], [5.979, 4.816, 6.252], [10.334, 9.829, 8.131], [5.356, 10.391, 7.421], [4.13, 4.898, 8.848], [1.809, 9.721, 6.508], [1.879, 7.469, 12.335], [4.655, 3.86, 11.57], [3.577, 0.885, 5.716], [9.367, 0.983, 10.115], [5.745, 5.081, 11.545], [9.283, 8.338, 12.124], [8.545, 7.534, 8.101], [7.479, 5.296, 21.98], [2.34, 2.902, 18.173], [2.227, 6.415, 22.276], [0.936, 7.739, 14.891], [2.151, 6.439, 20.185], [9.229, 1.163, 22.278], [1.591, 9.381, 17.993], [7.477, 7.822, 21.788], [7.739, 3.288, 16.063], [3.977, 3.831, 23.376], [3.969, 2.574, 21.793], [5.727, 7.787, 23.739], [2.227, 1.166, 22.278], [6.371, 5.688, 15.072], [5.729, 6.413, 22.271], [3.976, 9.08, 23.374], [2.23, 4.981, 23.806], [5.751, 1.46, 20.086], [9.511, 9.205, 16.854], [0.474, 7.821, 21.79], [7.481, 7.626, 19.643], [7.456, 9.518, 16.151], [5.539, 1.413, 16.499], [5.73, 4.979, 23.8], [0.475, 2.572, 21.795], [4.128, 0.74, 17.955], [3.532, 9.363, 17.556], [5.728, 1.164, 22.276], [9.228, 2.536, 23.748], [2.225, 7.788, 23.746], [5.727, 10.228, 23.803], [2.228, 10.23, 23.804], [3.977, 0.049, 21.984], [7.477, 2.571, 21.792], [4.408, 4.188, 19.684], [9.172, 4.17, 17.312], [6.286, 4.243, 18.892], [0.526, 2.194, 19.556], [3.92, 2.221, 19.434], [8.258, 8.195, 14.939], [4.219, 1.068, 14.944], [0.477, 9.077, 23.375], [7.478, 9.076, 23.373], [9.228, 10.226, 23.805], [5.676, 8.945, 14.033], [2.224, 5.582, 17.867], [5.383, 9.788, 16.361], [7.577, 1.024, 19.374], [9.172, 6.668, 20.062], [7.478, 0.047, 21.986], [9.795, 7.306, 15.767], [3.86, 6.162, 19.214], [9.227, 7.785, 23.742], [0.438, 6.018, 19.288], [2.225, 1.345, 20.149], [7.479, 3.83, 23.373], [9.379, 1.232, 20.202], [9.226, 4.979, 23.802], [3.403, 6.36, 14.211], [0.478, 3.828, 23.379], [4.213, 8.037, 18.707], [5.726, 2.539, 23.744], [2.811, 4.044, 15.315], [0.478, 0.045, 21.985], [0.48, 5.294, 21.986], [2.226, 2.538, 23.75], [9.23, 6.412, 22.273], [3.969, 7.824, 21.79], [2.978, 9.512, 13.445], [3.977, 5.298, 21.985], [7.938, 3.097, 18.76], [7.659, 3.547, 13.349], [9.843, 6.879, 12.618], [7.546, 5.468, 17.793], [7.26, 0.715, 17.412], [0.822, 0.511, 13.672], [9.565, 1.074, 14.606], [2.012, 4.092, 16.914], [3.361, 8.576, 15.656], [-0.075, 4.119, 19.141], [0.387, 10.283, 17.122], [7.613, 9.501, 19.414], [5.931, 6.293, 19.993], [-0.066, 1.26, 17.876], [0.381, 3.74, 16.447], [6.354, 6.315, 16.72], [5.336, 2.944, 17.727], [9.075, 5.416, 15.332], [7.673, 4.506, 14.815], [8.062, 1.517, 13.332], [5.015, 5.59, 17.535], [2.465, 7.856, 14.023], [4.292, 9.833, 14.713], [10.069, 6.293, 17.521], [1.254, 0.086, 15.594], [6.927, 7.855, 17.342]]}, "run_times": ["melt and quench of 2 cells with the learned potential PET-MAD, 64 runs (168 atoms): 3,401 to 5,595 s each on 4 vCPUs (AMD EPYC, Intel Xeon).", "r²SCAN relaxation, 128 runs (168 atoms): 415 to 2,333 s each on 16 vCPUs (AMD EPYC, Intel Xeon).", "HSE06 single point, 4 runs (168 atoms): 967 to 1,011 s each on 16 vCPUs (AMD EPYC)."]}